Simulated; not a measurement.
{"formula": "As2O3", "space_group": "P2_1/c", "property": "relaxed structure and ground state", "method": {"name": "SCAN", "program": "VASP 6.6.1", "in_general": "The crystal is relaxed with density functional theory in VASP, a plane-wave PAW code, using SCAN, a meta-GGA functional, with spin. DFT starts from a learned potential's guess (PET-MAD or PET-OMat) where that lies near the starting structure, and from the starting structure too where the guess goes far. A few collinear magnetic orders are tried wherever a moment survives, and the relaxation keeps the starting symmetry unless such an order lowers it. All this is at 0 K, for perfectly ordered crystals, without zero-point energy, spin–orbit coupling, a Hubbard U or long-range dispersion forces. VASP gives the energies, forces and stresses, and our own optimiser moves the atoms and the cell, with the stress corrected for the finite cutoff."}, "values": {"volume_Å3_per_atom": 16.02, "density_g_per_cm3": 4.1, "formation_energy_eV_per_atom": -1.288, "band_gap_eV": 4.26, "least_direct_gap_eV": 4.4, "magnetic_order": "none"}, "structure": {"cell": {"a": 4.554, "b": 13.077, "c": 6.774, "beta": 127.42}, "sites": [["As", "4e", 0.1526, 0.1509, 0.1462], ["As", "4e", 0.2919, 0.1015, 0.7467], ["O", "4e", -0.0074, 0.6035, 0.6526], ["O", "4e", 0.1444, 0.2167, 0.5697], ["O", "4e", 0.3125, 0.6435, 0.4518]], "relaxed_in": "SCAN", "starting_structure": "a measured one from the Crystallography Open Database", "before_relaxation": {"space_group": "P2_1/c", "cell": {"a": 4.53, "b": 12.99, "c": 6.698, "beta": 128.56}, "sites": [["As", "4e", 0.1459, 0.1496, 0.1416], ["As", "4e", 0.2846, 0.1017, 0.7423], ["O", "4e", 0.01, 0.6025, 0.6613], ["O", "4e", 0.1271, 0.219, 0.5647], ["O", "4e", 0.3156, 0.6381, 0.4608]]}}, "measured": ["Measured at an unlisted temperature: a = 4.530 Å, b = 12.990 Å, c = 6.698 Å and β = 128.56° (Pertlik, Monatshefte für Chemie - Chemical Monthly, 1978; COD 9009693). The relaxed volume is 4.0% larger. In the measured cell, the relaxed fractional coordinates put every atom within 0.09 Å of its measured place."], "notes_on_the_results": {"notes": ["Relaxed As₂O₃: space group P2_1/c, 20 atoms in the primitive cell, 16.02 Å³ per atom, 4.10 g/cm³", "Neighbours: As1 has 3 O (2 at 1.80 and 1 at 1.81 Å) [AsO₃ trigonal pyramid]. As2 has 3 O (1 at 1.78, 1 at 1.79 and 1 at 1.80 Å) [AsO₃ trigonal pyramid]. O1 has 2 As at 1.79 and 1.81 Å (125° apart). O2 has 2 As at 1.78 and 1.80 Å (133° apart). O3 has 2 As at 1.80 Å (125° apart).", "The strongest bonds, judged by their lengths, form layers, and the shortest contact between those is As–O at 3.41 Å.", "Formation energy: −1.288 eV per atom, from grey As (space group R-3m) and O₂ molecules.", "Magnetism: no moments survive from a start with parallel spins.", "Band gap (SCAN): 4.26 eV, indirect, from a point near k = (0.08, 0.08, 0.02) to a point near k = (0.37, 0, −0.62). The least direct gap is 4.40 eV, at a point near k = (0.31, 0, −0.58). Here k is in the reciprocal axes of the conventional cell."]}, "run_times": {"this_calculation": ["VASP, SCAN single point (20 atoms, 16 k-points, spin-polarised, light settings): 8.8 min on 4 vCPUs (AMD EPYC).", "The learned potential PET-OMat, finite-difference Hessian to precondition DFT's relaxation, 2 runs (20 atoms): 13 to 14 s each on 4 vCPUs.", "VASP, SCAN relaxation, 2 runs (20 atoms): 18 min (16 k-points, 10 steps) and 23 min (72 k-points, 6 steps) on 16 vCPUs (AMD EPYC).", "VASP, SCAN single point with band energies (20 atoms, 30 k-points, bands at 183 k-points): 20 min on 16 vCPUs (AMD EPYC).", "Together these used 17 vCPU-hours."]}}